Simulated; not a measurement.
{"formula": "Na4Y3UTe8", "space_group": "R-3m", "property": "band gap", "method": {"name": "HSE06, without phonons or spin–orbit coupling", "program": "dft", "known_error": "We have no test on such magnets, and in our tests on four magnetic dioxides of actinides HSE06 missed the measured gap by 0.3 eV on average."}, "notes": ["Spin–orbit coupling, which is left out, splits the 5f bands of uranium, and may change this gap markedly.", "HSE06 with spin–orbit coupling isn't set up here for magnets.", "The remaining notes are on the crystal's structure and ground state.", "A partly filled 5f shell has several states in r²SCAN, and a calculation can end in one that is up to 0.1 eV per atom above the lowest, with another gap and another ranking of the magnetic orders.", "The ground state's moments on uranium are the spins alone, without the orbital moments that spin–orbit coupling brings. The real moments on uranium, and their order, may be quite different, or they may vanish.", "The ground state's band edges weren't searched for again with spin–orbit coupling, so its gap with that may be too wide. The ground state's two gaps alone don't show whether spin–orbit coupling has inverted the bands.", "r²SCAN+rVV10 can choose the wrong magnetic order, or give one to a crystal that really has none."], "values": {"band_gap_eV": 1.3, "gap_type": null, "least_direct_gap_eV": null, "band_gap_with_spin_orbit_eV": null}, "structure": {"cell": {"a": 8.854, "c": 22.301}, "sites": [["Na", "3a", 0, 0, 0], ["Na", "9e", 0.5, 0, 0], ["Y", "9d", 0.5, 0, 0.5], ["U", "3b", 0, 0, 0.5], ["Te", "6c", 0, 0, 0.245], ["Te", "18h", 0.1636, 0.8364, 0.0872]], "relaxed_in": "r²SCAN+rVV10", "starting_structure": "a calculated one from the Alexandria database"}, "ground_state": {"method": "r²SCAN+rVV10", "program": "dft", "energy_above_hull_meV_per_atom": 3, "band_gap_eV": 0.4, "band_gap_with_spin_orbit_eV": 0.2, "magnetic_order": "antiferromagnetic", "kind_of_order_is_decided_in_this_method": false}, "notes_on_the_results": {"notes": ["Whether the gap is direct is left open, since the calculated cell, of 32 atoms, is nearly 8 copies of a smaller one, whose bands it folds together."]}, "run_times": {"this_property": ["HSE06 single point with band energies, 2 runs (32 atoms, 4 k-points, bands at 4 k-points, spin-polarised): 11 to 14 min each on 32 vCPUs.", "PBEsol+U single point (32 atoms, 4 k-points, spin-polarised): 4.6 min on 16 vCPUs (Intel Xeon).", "PBEsol+U single point (32 atoms, 4 k-points, spin-polarised): 58 s on 4 vCPUs (Intel Xeon).", "PBEsol+U search for the lowest filling of the orbitals (32 atoms, 4 k-points, spin-polarised, light settings): 18 min on 4 vCPUs (Intel Xeon).", "Together these used 16 vCPU-hours."]}}